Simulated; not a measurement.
{"series": "HfSSe (Se–Hf–S from the bottom) on one layer, parallel, on a common lattice", "what_changes": "the lower layer", "about": "These values are gathered from the members' own records, and the series may have further members that aren't given here. A pair of members is compared in the methods that have both. The methods disagree on it if two put it in opposite orders, each by more than any stated margin, and it's otherwise too close to tell if one is within that margin. Signs are counted likewise. A percentage is null where the mean size is within the margin. Agreement between methods doesn't show that they're right.", "quantities": [{"quantity": "the size of the change in the potential's step between the two hollow stackings, in mV", "methods_and_checks": ["Plane-wave PAW DFT in VASP, for free-standing layers with static nuclei, each in its method's own structure. Any values in HSE06 or the RPA are instead single points on the r²SCAN+rVV10 structures. Each layer's type of structure is assumed, and it may never have been made in that form. r²SCAN+rVV10's steps are 10% off measured ones in bilayers and 20% in thicker stacks, for BN and dichalcogenides. It puts MoS₂'s above those of WS₂, MoSe₂ and WSe₂, where the one study of all four puts it lowest. Barriers, binding energies and gaps weren't checked against measurements, and the one wall's width that was is 51% too large. "], "members": [{"member": "GaSe", "r²SCAN+rVV10": 82.7, "LDA": 138.4, "HSE06-D3(BJ)": 71.3}, {"member": "HfSe₂", "note": "In LDA and rev-vdW-DF2 with spin–orbit coupling a gap is under 0.15 eV, or closed. So small a gap is rough, since the k-mesh and the smearing can move it by a few hundredths of an eV or more. Its own record lists a doubt.", "r²SCAN+rVV10": 0.5, "LDA": 2.6, "HSE06-D3(BJ)": 0.8}, {"member": "HfS₂", "r²SCAN+rVV10": 29.8, "LDA": 45.9, "HSE06-D3(BJ)": 29.9}, {"member": "SnS₂", "r²SCAN+rVV10": 42.5, "LDA": 49.2, "HSE06-D3(BJ)": 36.9}, {"member": "ZrS₂", "r²SCAN+rVV10": 16.8, "LDA": 21.5, "HSE06-D3(BJ)": 19.3}], "agreement": {"margin": 1.0, "all methods": {"on_each_member's_sign": {"agree": 4, "disagree": 0, "too_close_to_tell": 1}, "on_each_pair's_order": {"agree": 9, "disagree": 0, "too_close_to_tell": 1}}, "LDA against r²SCAN+rVV10": {"on_each_member's_sign": {"agree": 4, "disagree": 0, "too_close_to_tell": 1}, "on_each_pair's_order": {"agree": 10, "disagree": 0}, "mean_difference": 17.1, "mean_absolute_difference_as_percent_of_the_mean_size": 49.5, "mean_absolute_difference_in_changes_between_members_as_percent_of_their_mean_size": 62.4}, "HSE06-D3(BJ) against r²SCAN+rVV10": {"on_each_member's_sign": {"agree": 4, "disagree": 0, "too_close_to_tell": 1}, "on_each_pair's_order": {"agree": 10, "disagree": 0}, "mean_difference": -2.82, "mean_absolute_difference_as_percent_of_the_mean_size": 11.5, "mean_absolute_difference_in_changes_between_members_as_percent_of_their_mean_size": 17.7}}}, {"quantity": "the barrier to sliding out of the lower hollow, in meV per cell"}, {"quantity": "the binding energy, in meV/Å²"}, {"quantity": "the spacing in the lower hollow, in Å", "methods_and_checks": ["Plane-wave PAW DFT in VASP, for free-standing layers with static nuclei, each in its method's own structure. Any values in HSE06 or the RPA are instead single points on the r²SCAN+rVV10 structures. Each layer's type of structure is assumed, and it may never have been made in that form. r²SCAN+rVV10's steps are 10% off measured ones in bilayers and 20% in thicker stacks, for BN and dichalcogenides. It puts MoS₂'s above those of WS₂, MoSe₂ and WSe₂, where the one study of all four puts it lowest. Barriers, binding energies and gaps weren't checked against measurements, and the one wall's width that was is 51% too large. "], "members": [{"member": "GaSe", "r²SCAN+rVV10": 3.228, "LDA": 2.994}, {"member": "HfSSe (S–Hf–Se from the bottom)", "r²SCAN+rVV10": 3.13, "LDA": 2.854}, {"member": "HfSe₂", "note": "In LDA and rev-vdW-DF2 with spin–orbit coupling a gap is under 0.15 eV, or closed. So small a gap is rough, since the k-mesh and the smearing can move it by a few hundredths of an eV or more. Its own record lists a doubt.", "r²SCAN+rVV10": 3.122, "LDA": 2.852}, {"member": "HfS₂", "r²SCAN+rVV10": 3.08, "LDA": 2.828}, {"member": "SnS₂", "r²SCAN+rVV10": 3.08, "LDA": 2.791}, {"member": "ZrS₂", "r²SCAN+rVV10": 3.061, "LDA": 2.801}], "agreement": {"margin": 0.005, "all methods": {"on_each_member's_sign": {"agree": 6, "disagree": 0}, "on_each_pair's_order": {"agree": 12, "disagree": 1, "too_close_to_tell": 2}}, "LDA against r²SCAN+rVV10": {"on_each_member's_sign": {"agree": 6, "disagree": 0}, "on_each_pair's_order": {"agree": 12, "disagree": 1, "too_close_to_tell": 2}, "mean_difference": -0.264, "mean_absolute_difference_as_percent_of_the_mean_size": 8.5, "mean_absolute_difference_in_changes_between_members_as_percent_of_their_mean_size": 34.8}}}, {"quantity": "the gap in the hollow that is lower in r²SCAN+rVV10, in eV", "methods_and_checks": ["Plane-wave PAW DFT in VASP, for free-standing layers with static nuclei, each in its method's own structure. Any values in HSE06 or the RPA are instead single points on the r²SCAN+rVV10 structures. Each layer's type of structure is assumed, and it may never have been made in that form. r²SCAN+rVV10's steps are 10% off measured ones in bilayers and 20% in thicker stacks, for BN and dichalcogenides. It puts MoS₂'s above those of WS₂, MoSe₂ and WSe₂, where the one study of all four puts it lowest. Barriers, binding energies and gaps weren't checked against measurements, and the one wall's width that was is 51% too large. "], "members": [{"member": "GaSe", "r²SCAN+rVV10": 1.017, "LDA": 0.624, "HSE06": 1.428}, {"member": "HfSSe (S–Hf–Se from the bottom)", "r²SCAN+rVV10": 1.085, "LDA": 0.424, "HSE06": 1.479}, {"member": "HfSe₂", "note": "In LDA and rev-vdW-DF2 with spin–orbit coupling a gap is under 0.15 eV, or closed. So small a gap is rough, since the k-mesh and the smearing can move it by a few hundredths of an eV or more. Its own record lists a doubt.", "r²SCAN+rVV10": 0.786, "LDA": 0.144, "HSE06": 1.141}, {"member": "HfS₂", "r²SCAN+rVV10": 0.979, "LDA": 0.333, "HSE06": 1.374}, {"member": "SnS₂", "r²SCAN+rVV10": 0.912, "LDA": 0.389, "HSE06": 1.327}, {"member": "ZrS₂", "r²SCAN+rVV10": 0.896, "LDA": 0.318, "HSE06": 1.294}]}]}